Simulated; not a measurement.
{"formula": "Ba3Pd3In", "space_group": "Cmcm", "property": "surface energy and work function", "of": {"face": "(0 1 0)", "termination": "2 Ba, with Pd at 1.07 Å beneath it as cut"}, "method": {"name": "r²SCAN on a slab", "program": "dft", "known_error": "In our r²SCAN tests, work functions were 0.2 eV too low on average and up to 0.7 (37 faces of 16 crystals), and five elements' mean surface energies within 21% of measurement; compounds' are untested."}, "notes": ["The surface stress is rough: in our test on one face of a metal, it went from 0.8 to 1.9 N/m with the mesh and the thickness.", "The cut isn't flat, but goes round some atoms.", "The cut breaks 17.2 Ba–Ba (4.02 to 4.11 Å), 14.4 Ba–Pd (3.37 to 3.70 Å) and 11.5 Ba–In (3.80 Å) bonds per nm², for the two new faces together.", "The slab is bare and stoichiometric. A learned potential (PET-OMat) chose its cut and starting positions, from which r²SCAN relaxed it. A reconstruction may have been missed, and no other thickness was tried."], "values": {"surface_energy_J_per_m2": 0.47, "work_function_eV": 1.99, "tensile_surface_stress_averaged_over_directions_N_per_m": 0.9, "outer_atoms_move_out_from_slab_middle_A": {"Ba": -0.33}}, "structure": {"cell": {"a": 4.603, "b": 11.81, "c": 15.117}, "sites": [["Ba", "4c", 0, 0.0056, 0.25], ["Ba", "8f", 0, 0.2833, 0.106], ["Pd", "4c", 0, 0.6923, 0.25], ["Pd", "8f", 0, 0.4307, 0.585], ["In", "4a", 0, 0, 0]], "relaxed_in": "r²SCAN", "starting_structure": "a calculated one from the Alexandria database", "slab": {"atoms": 28, "thickness_A": 11.8, "surface_cell": {"a": 4.6, "b": 15.12, "gamma": 90.0}}}, "ground_state": {"method": "r²SCAN", "program": "dft", "energy_above_hull_meV_per_atom": 36, "magnetic_order": "none"}, "run_times": {"this_property": ["The learned potential PET-OMat, first guess at the structure, which DFT may not use (14 atoms): 9 s on 4 vCPUs (AMD EPYC).", "The learned potential PET-OMat, screening and relaxations of candidate slabs, 3 runs (at most 112 atoms): from 55 s (1 face) to 7.5 min (14 faces) on 16 vCPUs (AMD EPYC), summing to 9.4 min.", "r²SCAN relaxation in a fixed cell, 4 runs (cell with vacuum): from 22 s (14 atoms, 64 k-points, 4 steps) to 2.9 min (70 atoms, 12 k-points, 6 steps) on 16 vCPUs, summing to 5.8 min.", "r²SCAN single point, 8 runs: from 30 s (14 atoms, 144 k-points, cell with vacuum) to 1.7 min (14 atoms, 580 k-points) on 16 vCPUs, summing to 6.9 min.", "Together these used 5.9 vCPU-hours.", "These runs were for 4 cuts of its faces together."]}}